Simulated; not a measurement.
{"formula": "Ca3Pd2Sb4", "space_group": "C2/m", "property": "orbital make-up of the electronic states", "method": {"name": "r²SCAN+rVV10, with Löwdin's projections of the states", "program": "our DFT code", "known_error": "In our tests on 61 crystals, our DFT code and VASP agreed within 0.05 eV on a centre and 1 point on a share nine times in ten, but another choice of orbitals often changes a share by 10 to 60% of itself, and typically moves a centre by 0.1 eV, or by 0.3 for an early metal's d and 0.7 for a metal's p."}, "notes": ["Our DFT code projects the states on free atoms' orbitals, made orthogonal by Löwdin's method, and our own script averages over energy, so counts and shares are approximate.", "A shell's centre is the mean energy of the middle 80% of its filled states, over all its element's atoms, and its marks are the means around their 10% and 90% points. Its count includes its share of the bonds, so a formally empty shell has one too.", "Energies are from the Fermi level, and states are counted down to −12 eV, or −17 for Sb 5s and Sb 5p. A shell may have gaps between its marks, so its centre is a mean and needn't be a level. Weight in a distant band can pull a mark far out, and the centre too.", "Densities of states are of both spins, and are converged to about 5%, except beside narrow peaks and in dips. Those at the Fermi level are averaged over about 0.1 eV, so beside a steep edge they take in its tail.", "The rest of the states lies in shells that aren't named, such as most elements' outer s, or in no orbital, as between the atoms. Most metals' empty p shells aren't projected on, so their neighbours' counts and shares take in part of that weight.", "The empty d shell of Ca is projected on for the shares, and not for the counts.", "The d shell of Ca is wide enough to take in part of the neighbours' states, so its weight at the Fermi level can be too high.", "These states are calculated without spin–orbit coupling, which would split Sb 5p."], "values": {"filled_shells": {"Pd 4d": {"electrons_per_atom": 9.5, "centre_eV": -3.28, "lower_mark_eV": -4.7, "upper_mark_eV": -1.6}, "Sb 5s": {"electrons_per_atom": 1.7, "centre_eV": -9.7, "lower_mark_eV": -11.2, "upper_mark_eV": -4.8}, "Sb 5p": {"electrons_per_atom": 4.0, "centre_eV": -3.12, "lower_mark_eV": -5.4, "upper_mark_eV": -0.8}}, "states_at_the_fermi_level_per_eV_per_atom": 0.42, "mean_states_per_eV_per_atom_in_ranges_from_the_fermi_level": {"−1.5 to 0 eV": 0.47, "−0.3 to 0 eV": 0.39, "0 to 0.3 eV": 0.43, "0 to 1.5 eV": 0.33}, "shares_at_the_fermi_level_percent": {"Sb 5p": 50, "Ca 3d": 20, "Pd 4d": 16, "Sb 5s": 4, "the rest": 8}, "states_at_the_fermi_level_per_eV_per_atom_of_its_element": {"Ca 3d": 0.26, "Pd 4d": 0.31, "Sb 5s": 0.042, "Sb 5p": 0.47}}, "structure": {"cell": {"a": 11.668, "b": 4.561, "c": 8.69, "beta": 104.56}, "sites": [["Ca", "2a", 0, 0, 0], ["Ca", "4i", 0.376, 0, 0.3055], ["Pd", "4i", 0.2952, 0, 0.6063], ["Sb", "4i", 0.0807, 0, 0.3868], ["Sb", "4i", 0.297, 0, 0.9164]], "relaxed_in": "r²SCAN+rVV10", "starting_structure": "a calculated one from the Alexandria database"}, "ground_state": {"method": "r²SCAN+rVV10", "program": "our DFT code", "energy_above_hull_meV_per_atom": 55, "magnetic_order": "none"}, "notes_on_the_results": {"notes": ["Within 1.5 eV of the Fermi level the density of states, per eV and atom and averaged over about 0.1 eV, is highest (0.73) at the lower end of that range. Within 1.5 eV of the Fermi level it is lowest (0.21) at +0.60 eV."]}, "run_times": {"this_property": ["Our DFT code, r²SCAN+rVV10 single point with density of states, 2 runs (9 atoms, 405 k-points, 2,048-point k-mesh for the density of states): 44 to 54 s each on 16 vCPUs (AMD EPYC).", "Of these, the runs added for the analysis of the shells (methods run: r²SCAN+rVV10) used 14 vCPU-minutes.", "Of these, the runs added for the analysis of the Fermi level (methods run: r²SCAN+rVV10) used 12 vCPU-minutes.", "A calculation may also rest on runs that weren't added for it."]}}